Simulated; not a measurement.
{"formula": "MgHf5Zn6", "space_group": "Immm", "property": "relaxed structure and formation energy", "method": {"name": "r²SCAN", "program": "dft", "known_error": "On alloys and other crystals with few anions or none in our tests, it missed measured formation enthalpies by 0.05 eV per atom and volumes by 1.5% on average. Its competing phases and elements may have used any of our builds. Put on one zero, their energies agreed within 0.13 meV per atom in nine of ten, but about one magnetic run in fifty ended in another state."}, "notes": ["A learned potential took the relaxation's first steps, and DFT finished it. No distortion of lower symmetry was looked for, except any that an order of spins or orbitals brings, so the crystal may be unstable against one.", "The values with spin–orbit coupling rest on a further run, with no atom moved. All the others leave it out.", "The hull is built from a list of measured and predicted phases of these elements, in the same method. Most of those were relaxed by a learned potential and then loosely by DFT, which in a few left the potential's cell as it was.", "In our tests the cohesive energies of 22 transition metals missed by 0.4 eV per atom on average, and a compound carries its elements' errors in proportion.", "The states at the Fermi level are averaged over about 0.1 eV.", "A label such as Hf1 counts that element's sites, in the structure's order.", "The formation energy is relative to hcp Mg, hcp Hf and hcp Zn.", "Our list of phases has no other structure of this formula, so none was compared."], "values": {"formation_energy_eV_per_atom": -0.202, "energy_above_hull_meV_per_atom": 34, "cohesive_energy_eV_per_atom": 3.73, "band_gap_eV": 0.0, "states_at_fermi_level_per_eV_per_atom": 0.52, "unenhanced_sommerfeld_coefficient_mJ_per_K2_per_mol_of_atoms": 1.22, "density_g_per_cm3": 10.34, "volume_Å3_per_atom": 17.52, "magnetic_order": "none", "formation_energy_with_spin_orbit_eV_per_atom": -0.202, "band_gap_with_spin_orbit_eV": 0.0, "states_at_fermi_level_with_spin_orbit_per_eV_per_atom": 0.52, "dimensions_of_bonding": 3, "is_polar": false, "nearest_neighbours_Å": {"Hf–Zn": 2.79, "Mg–Zn": 2.79}, "neighbours": {"Mg": "8 Zn (4 at 2.79 and 4 at 2.81 Å) and 6 Hf (4 at 3.24 and 2 at 3.31 Å)", "Hf1": "8 Zn (4 at 2.85 and 4 at 2.86 Å), 4 Hf at 3.24 Å and 2 Mg at 3.31 Å", "Hf2": "8 Zn (4 at 2.84, 2 at 2.85 and 2 at 2.87 Å) and 6 Hf (2 at 3.24, 2 at 3.28 and 2 at 3.31 Å)", "Hf3": "8 Zn (2 at 2.79, 4 at 2.81 and 2 at 2.89 Å), 2 Mg at 3.24 Å and 4 Hf (2 at 3.28 and 2 at 3.31 Å)", "Zn1": "2 Mg at 2.79 Å, 6 Hf (2 at 2.79, 2 at 2.86 and 2 at 2.87 Å) and 5 Zn (1 at 3.20 and 4 at 3.24 Å)", "Zn2": "7 Hf at 2.81 to 2.89 Å, 1 Mg at 2.81 Å and 6 Zn at 3.24 to 3.37 Å"}, "lowest_mixture_of_other_formulas": [{"formula": "Hf6Zn7", "space_group": "R-3m", "share_of_atoms": 0.867, "formation_energy_eV_per_atom": -0.256, "structure_is_from": "OQMD"}, {"formula": "Mg", "share_of_atoms": 0.083}, {"formula": "HfZn2", "space_group": "Fd-3m", "share_of_atoms": 0.05, "formation_energy_eV_per_atom": -0.288, "structure_is_from": "the Materials Project"}], "energy_above_that_mixture_meV_per_atom": 34}, "structure": {"cell": {"a": 4.575, "b": 6.627, "c": 13.873}, "sites": [["Mg", "2a", 0, 0, 0], ["Hf", "2d", 0.5, 0, 0.5], ["Hf", "4i", 0, 0, 0.3343], ["Hf", "4j", 0.5, 0, 0.1652], ["Zn", "4h", 0, 0.2589, 0.5], ["Zn", "8l", 0, 0.2457, 0.1654]], "relaxed_in": "r²SCAN", "before_relaxation": {"source": "a calculated one from the Alexandria database", "space_group": "Immm", "cell": {"a": 4.6, "b": 6.699, "c": 13.947}, "sites": [["Mg", "2a", 0, 0, 0], ["Hf", "2d", 0.5, 0, 0.5], ["Hf", "4i", 0, 0, 0.3348], ["Hf", "4j", 0.5, 0, 0.1667], ["Zn", "4h", 0, 0.2607, 0.5], ["Zn", "8l", 0, 0.2447, 0.1649]]}}, "notes_on_the_results": {"notes": ["No lower state came from starting with parallel or opposed spins."]}, "run_times": {"relaxation_and_ground_state": ["The learned potential PET-MAD, first guess at the structure, which DFT may not use (12 atoms): 12 s on 4 vCPUs (AMD EPYC).", "r²SCAN single point, 8 runs (12 atoms): from 14 s (160 k-points, light settings) to 1.7 min (160 k-points, spin-polarised, light settings) on 4 vCPUs (Intel Xeon), summing to 6.3 min.", "r²SCAN single point, 3 runs: from 12 s (12 atoms, 432 k-points) to 67 s (24 atoms, 80 k-points, spin-polarised, light settings) on 16 vCPUs (Intel Xeon), summing to 99 s.", "r²SCAN relaxation (12 atoms, 192 k-points, 4 steps): 6 s on 16 vCPUs (AMD EPYC).", "r²SCAN single point with band energies (12 atoms, 192 k-points, bands at 175 k-points): 26 s on 16 vCPUs (Intel Xeon).", "r²SCAN single point with density of states (12 atoms, 135 k-points, 1,080-point k-mesh for the density of states): 18 s on 16 vCPUs (Intel Xeon).", "r²SCAN+SOC single point with density of states (12 atoms, 135 k-points, 1,080-point k-mesh for the density of states): 32 s on 16 vCPUs (AMD EPYC).", "Together these used 74 vCPU-minutes."]}}